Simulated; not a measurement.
{"film": "amorphous InGaZnO₄ of low density (5.24 g/cm³)", "defect": "one F in place of an O", "series": "F atoms in place of O in amorphous InGaZnO₄ of low density (5.24 g/cm³), from site to site", "method": "Plane-wave PAW DFT in our DFT code, at the one k-point (¼, ¼, ¼) and at the film's own fixed lattice. r²SCAN found the structures, with the middle of a smooth cutoff at 330 eV in the searches and then at 540 eV. HSE06, DD-PBE0 and HISS are single points at those structures, at 510 eV. DD-PBE0 has 1/ε∞ = 0.307 of exact exchange, by the film's calculated ε∞, and HISS is a double range-separated hybrid. An even number of electrons was relaxed without spin, and then tested for a lower magnetic state in r²SCAN, but not in the hybrids. \"HSE06, relaxed\" is no single point, but has each structure converged again in HSE06. At each charge DFT relaxed starting structures about the site. Where a first round of those gave a form of the wanted sort, with an even number of electrons, a learned potential proposed more. The lowest form of that sort was taken, which needn't be the lowest in the cell. Where hops were searched, it then settled, step by step, into any lower minimum that it reaches with its charge kept, either over less than 0.2 eV or, if that minimum is no hop away, by a way no higher than its lowest hop. The film wasn't annealed about it. At +1 it's the ion F⁻ at the chosen O's site, or within 2.5 Å of it. At −1, r²SCAN searched for a form that traps two further electrons on metals, of which one lies within 4.2 Å of that site or of the ion. Where there is none, or the level (+1/−1) lies over the conduction edge, it's a shallow donor as far as this search shows, and any such trap is at most metastable. Its starts had the ion at or beside its site, so that form and level are for an ion that has had no time to diffuse away. Parting into a neutral vacancy and a distant ion is often lower, and is estimated apart, where both were calculated. That adds the vacancy's formation energy to that of the added ion that is its cell's lowest in r²SCAN, with no interaction or barrier. Charge 0 wasn't searched, since all three traps of one electron that we tested gave it to the band in a larger cell. A formation energy has the Fermi level at the same method's conduction edge, counts F from ½F₂ and O from ½O₂ at rest, and has Kumagai and Oba's correction for a charge's images. A level (q/q′) is the Fermi level at which those charges' lowest forms tie. Unless they say otherwise, levels are counted from the same method's conduction edge in the perfect cell, with its atoms at rest, so a positive one is in the band. The valence edge is that cell's highest filled level, and a level under it means that the holes would rather be in the band. Two charges' forms may lie at different places, and what is calculated from both then includes the energy of that move. The edges are from a 2×2×2 mesh through Γ. Electrons that spread over more than a quarter of the atoms are the band's, and give no value. Atoms' charges and spins, lengths and harmonic wavenumbers are r²SCAN's, the last with all but the defect's own atoms held. A free energy adds the ideal gases, those atoms' modes and an O₂'s spin states, less the chosen O's three modes for each O of the film that those atoms include or replace, and no other change in the film's vibrations or edges. To see whether the glass itself had relaxed, each of r²SCAN's forms was undone and relaxed, which can miss a gain. A form one hop away wasn't, and may include one. It's the end of a hop that was recorded, and others may end lower. In, Ga and Zn count as bonded to O, F or N within 2.65, 2.35 and 2.5 Å, and to Cl within 0.35 more. Two anions are bonded within 2.1 Å, or 2.3 with Cl. A metal's count of O leaves out an added O₂. Its bond to O is broken or made if it passes that length by 0.15 Å on both sides. Coordinates are in Å from the middle of the defect's anions, or from the O that has most of a lone hole, as are a form's distances to the chosen site and to other forms. The film's change leaves out any atom that is added or taken out, with its bonds.", "film's_making": "The film is modelled by 8 cubic, periodic and stoichiometric cells of 168 atoms, with no surface and no hydrogen of their own. A learned potential cooled each from a melt, at 10 K/ps from 1,900 to 700 K, in a swollen box that it then released, which left it less dense, with wider voids. r²SCAN relaxed the cells to zero pressure, though a cube keeps a shear stress of about 1 GPa, and aged them: it put a vacancy (neutral, and +2) or a proton at each O, or a hydride beside each metal atom, relaxed, undid that and relaxed again, and kept any form that was over 0.04 eV lower with no O–O or metal–metal bond. A wider search can still find lower ones. A sputtered or ALD film isn't made so, and its structure may differ.", "known_errors": "At 30 sites of ten such defects in three compositions, r²SCAN's search was repeated with up to twice the starts and other random shakes. Of their 55 forms, 51 kept their energy within 0.05 eV. The other four differed by 0.3 to 0.5 eV (20 to 35% of r²SCAN's mean gap), two each way, so a search can miss a lower form. The two that fell were among the five traps beside F or Cl, so the level (+1/−1) may well be too high, there by 0.15 eV. In cells four times as large, relaxed again in r²SCAN at the lower cutoff and with no new search, 55 formation energies moved by 0.13 eV, and 39 levels by 0.12 (root mean squares; both about 9% of that gap). Those of charged added O, of two holes and of two trapped electrons moved by up to 0.5. At the same structures, 16 r²SCAN levels differed in VASP by 0.04 eV, and 47 formation energies by 0.08 (root mean squares; 3 and 6% of that gap). From each method's conduction edge, 27 two-electron levels of added O, and of N, F or Cl in an O's place, lay on average 0.60 eV higher in r²SCAN than in the RPA with G₀W₀'s edge, and 0.42 higher in HSE06 (20 and 14% of G₀W₀'s gap). DD-PBE0's and HISS's differed from the RPA's by 2 and 4% of it (root mean squares).", "lab_check": "No energy or level of this defect in an amorphous film was compared with a measurement, so those and their trends with composition are unchecked. In crystals, the enthalpies of making ZnF₂ and GaF₃ from their metals' oxides and F₂, with O₂ given off, were compared with measured ones, at 298 K and with r²SCAN's harmonic modes. HSE06's were 2.5% off (0.05 eV for each F; a root mean square), within our bar of 0.2 eV, r²SCAN's and DD-PBE0's 3%, and HISS's 6%. In crystalline In₂O₃ and ZnO, r²SCAN's search found no form that traps further electrons. That agrees with measured films of In₂O₃ and (Mg,Zn)O, in which F is a shallow donor, though most of their F gives no carrier. HSE06's gap of amorphous InGaZnO₄ is 21% under measured ones, and DD-PBE0's and HISS's are 8 to 9% over.", "cell": {"atoms": "In24 Ga24 Zn24 O96", "side_Å": 13.11, "film's_density_g/cm³": 5.24}, "site": "cell 2, site 117 (In2Zn2), an O that was chosen at random, apart from its cell's others", "that_O_in_the_perfect_film": {"its_metals_(and_how_many_O_each_has)": "Zn at 1.99 Å (4 O), Zn at 2.00 Å (4 O), In at 2.05 Å (5 O), In at 2.16 Å (6 O)", "Bader_charge_e": -1.29, "electron's_potential_energy_over_the_mean_at_O_eV": -0.17, "atoms_within_3.5_Å_of_it_xyz": "O 0.00 0.00 0.00; Zn -1.19 -0.62 -1.47; Zn 1.82 -0.50 -0.68; In 0.13 1.70 1.13; In -0.29 -1.69 1.31; O 1.92 -1.78 0.78; O -1.54 -2.27 -0.35; O 1.40 0.11 -2.50; O -1.26 1.05 -2.55; O -1.85 1.27 2.21; O 2.01 2.42 0.58; O -1.15 3.07 0.28; O 0.50 -1.02 3.11; Ga 0.46 1.67 -2.92"}, "cell's_gap_eV": {"r²SCAN": 1.27, "HSE06": 2.42, "DD-PBE0": 3.67, "HISS": 3.29, "HSE06, relaxed": 2.49}, "calculated_static_permittivity_in_the_correction": 10.0, "charges": [{"charge": "+1", "starting_structures": "26, of which 1 went to another place or bonding", "it_is": "a fluoride ion", "its_anions": [{"atom": "F", "its_metals_(and_how_many_O_each_has)": "Zn at 2.03 Å (3 O), In at 2.17 Å (5 O), Zn at 2.20 Å (4 O)", "Bader_charge_e": -0.78}], "from_the_chosen_site_Å": 0.34, "film's_change": {"furthest_move": "In by 2.69 Å", "move_over_0.5_Å": "2 In, 4 Zn, 2 Ga and 11 O", "bonds_broken": "3 In–O, 2 Ga–O and 6 Zn–O", "bonds_made": "4 In–O, 3 Ga–O and 5 Zn–O"}, "atoms_within_3.5_Å_xyz": "F 0.00 0.00 0.00; Zn 2.03 0.06 -0.02; In -0.26 -1.59 1.45; Zn -0.78 -1.15 -1.70; O 1.00 -0.37 -2.46; O 1.93 -1.67 0.96; O -1.30 -2.42 -0.28; O -1.53 0.71 -2.35; O 2.04 2.04 0.56; O -1.73 0.72 2.28; O -0.81 3.06 0.57; Ga 0.23 1.27 -2.95; O 0.66 -0.68 3.16", "its_own_atoms'_wavenumbers_cm⁻¹": [339, 304, 239], "formation_energy_eV": {"r²SCAN": -1.47, "HSE06": -1.14, "DD-PBE0": -0.46, "HISS": -0.37, "HSE06, relaxed": -1.07}, "of_which_the_images'_correction_in_r²SCAN_eV": 0.11, "to_add_for_a_free_energy_eV": {"against": "1 bar of F₂ and 0.2 bar of O₂"}}, {"charge": "−1", "starting_structures": "36, of which 21 shared their charge with a band, or had no bond to hold it", "it_is": "a fluoride ion, with two electrons trapped near it", "its_anions": [{"atom": "F", "its_metals_(and_how_many_O_each_has)": "Zn at 2.05 Å (3 O), Zn at 2.15 Å (4 O), In at 2.30 Å (5 O)", "Bader_charge_e": -0.8}], "trapped_electrons": {"of_the_highest_filled_level": "In with 4 O has 24% (and gains 0.76 e), In with 5 O has 10% (and gains 0.32 e)", "closest_of_those_metals": "In–In at 2.84 Å, against 3.42 in the perfect film"}, "from_the_chosen_site_Å": 2.8, "film's_change": {"furthest_move": "Zn by 0.58 Å", "move_over_0.5_Å": "1 Zn and 1 O", "bonds_broken": "2 Zn–O", "bonds_made": "2 Zn–O"}, "atoms_within_3.5_Å_xyz": "F 0.00 0.00 0.00; Zn -1.57 1.32 0.00; Zn 1.47 1.39 0.72; In -1.08 -1.80 0.92; O -2.12 0.09 1.41; O 2.55 0.12 -0.84; O 0.88 -2.57 0.56; O 1.14 2.42 -0.88; O 1.51 0.62 2.44; Zn 2.37 -1.74 -0.70; O -2.67 0.71 -1.46; In -0.77 0.79 2.96; O -2.18 -2.28 -0.80; O -0.26 -1.34 2.98; Ga 2.10 1.36 -2.15; In 1.82 -1.48 2.49", "its_own_atoms'_wavenumbers_cm⁻¹": [356, 279, 192], "trapped_electrons'_Kohn–Sham_level_from_the_conduction_edge_eV": {"r²SCAN": -0.39, "HSE06": -1.0, "DD-PBE0": -2.06, "HISS": -1.51, "HSE06, relaxed": -1.11}, "formation_energy_eV": {"r²SCAN": 0.15, "HSE06": -0.09, "DD-PBE0": -0.6, "HISS": -0.38, "HSE06, relaxed": -0.13}, "of_which_the_images'_correction_in_r²SCAN_eV": 0.11, "to_add_for_a_free_energy_eV": {"against": "1 bar of F₂ and 0.2 bar of O₂", "100 °C": -0.08}}], "between_the_charges'_forms_in_r²SCAN_Å": {"+1 and −1": 3.0}, "levels_from_the_conduction_edge_eV": {"(+1/−1)": {"r²SCAN": 0.81, "HSE06": 0.52, "DD-PBE0": -0.07, "HISS": 0.0, "HSE06, relaxed": 0.47}}, "stablest_of_these_charges_at_the_conduction_edge,_before_any_hop": {"r²SCAN": "+1", "HSE06": "+1", "DD-PBE0": "−1", "HISS": "−1", "HSE06, relaxed": "+1"}, "those_methods_agree_on_it": false, "formation_energy_of_this_site's_bare_vacancy,_before_any_settling_elsewhere,_by_charge_eV": {"+2": {"r²SCAN": 3.27, "HSE06": 3.66, "DD-PBE0": 4.89, "HISS": 4.97, "HSE06, relaxed": 3.75}, "0": {"r²SCAN": 3.43, "HSE06": 3.21, "DD-PBE0": 3.34, "HISS": 3.64, "HSE06, relaxed": 3.2}}, "energy_of_filling_it_from_½F₂,_with_electrons_at_the_conduction_edge_eV": {"from charge 0 to +1": {"r²SCAN": -4.9, "HSE06": -4.35, "DD-PBE0": -3.8, "HISS": -4.01, "HSE06, relaxed": -4.27}, "from charge +2 to +1": {"r²SCAN": -4.74, "HSE06": -4.8, "DD-PBE0": -5.35, "HISS": -5.34, "HSE06, relaxed": -4.81}}, "if_it_parts_into_that_vacancy_and_a_distant_ion": {"added_ions_compared_in_this_cell": 2, "formation_energy_of_the_lowest_at_−1_eV": {"r²SCAN": -3.12, "HSE06": -3.1, "DD-PBE0": -3.7, "HISS": -3.73, "HSE06, relaxed": -3.14}, "its_sum_with_the_neutral_vacancy's_eV": {"r²SCAN": 0.31, "HSE06": 0.12, "DD-PBE0": -0.36, "HISS": -0.09, "HSE06, relaxed": 0.06}, "that_sum_over_the_searched_form_at_−1_eV": {"r²SCAN": 0.16, "HSE06": 0.21, "DD-PBE0": 0.24, "HISS": 0.29, "HSE06, relaxed": 0.19}, "level_(+1/−1)_with_that_sum,_from_the_conduction_edge_eV": {"r²SCAN": 0.89, "HSE06": 0.63, "DD-PBE0": 0.05, "HISS": 0.14, "HSE06, relaxed": 0.57}}, "notes": ["At charge +1, this is the form into which it settled while its hops were searched, 0.74 eV under the first search's lowest in r²SCAN. ", "At charge −1, in r²SCAN, the highest filled level lies within 0.55 eV of the conduction edge, so in a larger cell the band may take its electrons.", "At charge −1 the ion lies 2.8 Å from its site, so that form may be better seen as an added ion near a neutral vacancy.", "At charge +1, the film doesn't go back once the defect is undone, but in r²SCAN stays 0.21 eV over where it began.", "In r²SCAN, HSE06 and relaxed HSE06 it's a shallow donor here, unless the ion can leave its site behind, and this form at −1 is at most metastable."], "note_on_the_runs": "A run of rough relaxations has up to four, with the time of all and the steps of the longest.", "run_times": ["rough r²SCAN relaxations of a search, in our DFT code, 34 runs (168 atoms): 129 to 2,040 s each on 4 vCPUs (AMD EPYC, AMD EPYC 9755, Intel Xeon).", "relaxations with a learned potential, and not DFT (168 atoms): 6 s on one shared H100.", "r²SCAN relaxation and single point, in our DFT code, 5 runs (168 atoms): 263 to 420 s each on 8 vCPUs (AMD EPYC 9755, Intel Xeon).", "single points in HSE06, DD-PBE0, HISS, with the search for lower states, in our DFT code, 3 runs (168 atoms): 40 to 44 s each on one H100.", "HSE06 relaxation and single point, in our DFT code, 3 runs (168 atoms): 23 to 26 s each on one H100.", "r²SCAN force constants by finite differences, in our DFT code, 4 runs (168 atoms): 164 to 433 s each on 8 vCPUs (AMD EPYC, AMD EPYC 9755).", "the molecule F₂ in each method, with its modes, in our DFT code (2 atoms): 117 s on 8 vCPUs (AMD EPYC).", "the molecule O₂ in each method, in our DFT code (2 atoms): 46 s on one H200.", "rough r²SCAN relaxations of a search, in our DFT code (168 atoms): 63 s on 8 vCPUs (AMD EPYC).", "single points in HSE06, DD-PBE0, HISS, with the search for lower states, in our DFT code (168 atoms): 43 s on one H200.", "HSE06 relaxation and single point, in our DFT code (168 atoms): 28 s on one H200.", "single points in r²SCAN, HSE06, DD-PBE0, HISS, with the search for lower states, in our DFT code (168 atoms): 124 s on one H200.", "single points in HSE06, with the search for lower states, in our DFT code (168 atoms): 39 s on one H200."]}